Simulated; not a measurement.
{"formula": "ScHfRuIr", "space_group": "F-43m", "property": "Mössbauer parameters", "of": {"nucleus": "99Ru"}, "method": {"name": "r²SCAN", "program": "dft", "known_error": "In our tests its isomer shifts missed 11 measured ones by 0.06 mm/s on average, of a range of 1.9."}, "notes": ["The parameters are for atoms at rest. Velocities are for the γ ray of 89.4 keV.", "The isomer shift is against Ru metal, from the density at the nucleus by a straight line that is fitted to the measured shifts of 11 sites. Four of those are complex ions, which we calculated in salts of our own choice.", "The values leave out spin–orbit coupling."], "structure": {"cell": {"a": 6.445}, "sites": [["Sc", "4a", 0, 0, 0], ["Hf", "4b", 0.5, 0.5, 0.5], ["Ru", "4c", 0.25, 0.25, 0.25], ["Ir", "4d", 0.75, 0.75, 0.75]], "relaxed_in": "r²SCAN", "starting_structure": "a calculated one from the Alexandria database"}, "values": {"sites": {"Ru": {"isomer_shift_mm_per_s": -0.2, "quadrupole_coupling_mm_per_s": 0}}}, "ground_state": {"method": "r²SCAN", "program": "dft", "energy_above_hull_meV_per_atom": 0, "magnetic_order": "none"}, "notes_on_the_results": {"notes": ["By Löwdin's projections, Ru's d orbitals hold 7.51 electrons. These counts move charge from anions to cations, so they compare only between sites with like neighbours, and to about 0.03 electron."]}, "run_times": {"this_property": ["r²SCAN single point with electric field gradients, 2 runs (4 atoms): 24 s (18×18×18 k-mesh) and 44 s (25×25×25 k-mesh) on 4 vCPUs (AMD EPYC).", "r²SCAN single point (4 atoms, 15×15×15 k-mesh): 17 s on 4 vCPUs (AMD EPYC).", "Together these used 5.7 vCPU-minutes."]}}